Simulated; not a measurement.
{"formula": "BaSr6Ir", "space_group": "C2/c", "property": "magnetic ground state among collinear orders", "method": {"name": "r²SCAN", "program": "dft", "known_error": "On metals with no moment on V to Ni or in an f shell in our tests, it told rightly whether a magnet has a net moment or is an antiferromagnet in 4 of 7, gave moments to 7 of 18 that have no magnetic order, and made weak magnets' moments several times too large. Its competing phases and elements may have used any of our builds. Put on one zero, their energies agreed within 0.13 meV per atom in nine of ten, but about one magnetic run in fifty ended in another state."}, "notes": ["The moments are spins alone, and a site's is that within a sphere whose radius is about 0.4 of its atom's shortest bond.", "The values with spin–orbit coupling rest on a further run, with no atom moved and the spins started along c. All the others leave it out.", "The polarisation is averaged over about 0.1 eV.", "r²SCAN can give a metal moments that are too large, or that the real one lacks, and can choose the wrong order."], "caution": "Some of these results are doubtful; see the notes after them.", "structure": {"cell": {"a": 14.954, "b": 7.542, "c": 14.926, "beta": 102.37}, "sites": [["Ba", "4e", 0, 0.0942, 0.25], ["Sr", "8f", 0.0796, 0.405, 0.8985], ["Sr", "8f", 0.1514, 0.0665, 0.5375], ["Sr", "8f", 0.2145, 0.4127, 0.1677], ["Ir", "4c", 0.25, 0.25, 0]], "relaxed_in": "r²SCAN", "starting_structure": "a calculated one from the Alexandria database"}, "values": {"magnetic_order": "ferromagnetic", "kind_of_order_is_decided_in_this_method": false, "net_moment_μB_per_formula_unit": 0.58, "magnetisation_T": 0.017, "site_moments_μB": {"Ba": 0.07, "Ir": 0.07}, "spin_polarisation_at_fermi_level_percent": 11, "with_spin_orbit": {"net_spin_moment_μB_per_formula_unit": 0.63}, "without_it_on_the_same_k_points": {"net_spin_moment_μB_per_formula_unit": 0.63}, "list_of_orders": [{"order": "parallel spins", "energy_meV_per_magnetic_atom": 0}, {"order": "parallel spins on Ba with the smaller Ba opposed", "energy_meV_per_magnetic_atom": 23}, {"order": "no moments", "energy_meV_per_magnetic_atom": 60}]}, "ground_state": {"method": "r²SCAN", "program": "dft", "energy_above_hull_meV_per_atom": 11}, "notes_on_the_results": {"notes": ["A rougher run with slight opposed spins ended close enough in energy to parallel spins that those may not be the lowest, so the kind of order isn't decided.", "By their coarse meshes of k-points, the list's energies can be several meV off.", "This is the lowest state found from ten collinear starts. The list's distances and energies, per Ir, are from rougher runs with fewer k-points, on the structure relaxed from parallel spins. With the two compared states relaxed and with the full k-points, the best other state lies 55 meV per Ir higher. Most of the moment lies outside the spheres of the atoms that count as magnetic, so these energies aren't couplings between those atoms' spins. One rougher run, whose opposed spins are slight within the atomic spheres, ended 8.2 meV per Ir above parallel spins, and isn't counted among the other states. So parallel spins may lead by less or not at all."]}}